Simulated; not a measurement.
{"formula": "Ba4LaS5", "space_group": "I4/m", "property": "optical response and colour of a metal", "method": {"name": "r²SCAN+rVV10", "program": "dft", "known_error": "In our tests on 21 metals, its reflectance near 633 nm missed the measured one by 4 percentage points in the median, but by 19 to 28 in copper, TiN and AuAl₂, and in an earlier test by 38 in VN."}, "notes": ["The spectrum is that of independent particles, without local fields or spin–orbit coupling. The free electrons' damping isn't calculated, but taken as 0.1 eV. The transitions between bands are smeared by 0.1 eV, and their lifetimes, which would smooth peaks and dips, are left out.", "A reflectance is a flat surface's at normal incidence, and the colour is that of its mirror reflection in daylight. They and ε are means over polarisations. The film is free-standing and has that mean ε, and the sunlight is AM1.5G. The sphere is far smaller than the wavelength, and a value for a range is a mean over photon energy.", "r²SCAN+rVV10 misplaces the f levels of La, so the transitions from or to them are unreliable.", "The lowest plasmon is taken as the first energy at which ε₁ rises through zero with an ε₂ under 2, or under 5 if that zero is sharp. The strongest peak of energy loss can lie far higher."], "values": {"unscreened_plasma_energy_of_free_electrons_eV": 2.53, "least_unscreened_plasma_energy_over_polarisations_eV": 2.44, "polarisation_of_plasmon_and_onset": "none, as they are those of the mean ε", "lowest_plasmon_eV": 1.19, "interband_onset_eV": null, "width_of_clear_window_above_plasmon_eV": 2.08, "reflectance_percent": {"450 nm": 14, "550 nm": 10, "633 nm": 7, "650 nm": 6}, "permittivity_at_633_nm": {"ε1": 2.9, "ε2": 0.24}, "interband_ε2": {"0.5 eV": 1.8, "0.75 eV": 0.61, "1 eV": 0.26, "1.25 eV": 0.36, "1.5 eV": 0.88, "2 eV": 0.12, "3 eV": 0.06, "5 eV": 4.3}, "colour_CIELAB": {"L*": 38, "a*": -3, "b*": -12, "C*": 12}, "sunlight_absorbed_by_an_opaque_piece_percent": 76, "daylight_through_a_10_nm_film_percent": 96, "width_of_hyperbolic_range_eV": 0.0, "absorption_of_a_small_sphere_in_water_um2_per_um3": {"400 to 700 nm": 0.73, "700 to 1350 nm": 16}, "mean_interband_ε2_from_800_to_2500_nm": 0.63}, "structure": {"cell": {"a": 9.897, "c": 6.265}, "sites": [["Ba", "8h", 0.1992, 0.4036, 0], ["La", "2a", 0, 0, 0], ["S", "2b", 0, 0, 0.5], ["S", "8h", 0.095, 0.7177, 0]], "relaxed_in": "r²SCAN+rVV10", "starting_structure": "a calculated one from the Alexandria database"}, "ground_state": {"method": "r²SCAN+rVV10", "program": "dft", "energy_above_hull_meV_per_atom": 32, "magnetic_order": "none"}, "notes_on_the_results": {"notes": ["The free electrons' plasma energy is 2.53 eV (2.4 across c and 2.7 along c). With the transitions between bands, the lowest plasmon lies at 1.19 eV, where the mean ε₁ rises through zero and ε₂, with the free electrons' part, is 0.60. By axis, the lowest plasmons are: 1.21 eV across c and 1.17 eV along c.", "Up to 8 eV, the mean ε₂ of the transitions between bands has local peaks of 0.90 at 1.5 eV and 7.1 at 7.6 eV. It is already over 1 at 0.3 eV, the lowest energy that is looked at, so no onset is given. But it falls under 1 higher up. Counting only energies below 5 eV, it stays there longest from 0.62 eV, and that stretch ends at 3.27 eV. It stays under 1 from the plasmon up to 3.27 eV, which is a clear window of 2.08 eV.", "Between 0.5 and 5 eV, a small sphere of it in water absorbs with its most prominent peak at 0.96 eV, where its cross-section for each volume is 93 μm² per μm³ and ε is −3.5 + 1.0i for the polarisation that absorbs most. The sphere's plasmon needs ε₁ near −3.5 and a small ε₂."]}, "run_times": {"this_property": ["r²SCAN+rVV10 single point with independent-particle optics (10 atoms, 256 k-points, 128-point k-mesh for the optics, 157 bands, k·p interpolation between the k-points): 29 s on 16 vCPUs (AMD EPYC)."]}}